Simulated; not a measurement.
{"formula": "Na4LiIO6", "space_group": "C2/m", "property": "relaxed structure and formation energy", "method": {"name": "r²SCAN", "program": "dft", "known_error": "On oxides and halides in our tests, it missed measured formation enthalpies by 0.07 eV per atom and volumes by 1% on average. Its competing phases and elements may have used any of our builds. Put on one zero, their energies agreed within 0.13 meV per atom in nine of ten, but about one magnetic run in fifty ended in another state."}, "notes": ["A learned potential took the relaxation's first steps, and DFT finished it. No distortion of lower symmetry was looked for, except any that an order of spins or orbitals brings, so the crystal may be unstable against one.", "The values with spin–orbit coupling rest on a further run, with no atom moved. All the others leave it out.", "The hull is built from a list of measured and predicted phases of these elements, in the same method. Most of those were relaxed by a learned potential and then loosely by DFT, which in a few left the potential's cell as it was.", "A label such as Na1 counts that element's sites, in the structure's order.", "The formation energy is relative to bcc Na, bcc Li, solid I₂ and O₂ molecules.", "Our list of phases has no other structure of this formula, so none was compared.", "The gap in r²SCAN is typically 20 to 30% too narrow, by our tests."], "values": {"formation_energy_eV_per_atom": -1.501, "energy_above_hull_meV_per_atom": 5, "cohesive_energy_eV_per_atom": 3.52, "band_gap_eV": 2.96, "gap_is_direct": false, "least_direct_gap_eV": 3.25, "density_g_per_cm3": 3.82, "volume_Å3_per_atom": 11.67, "magnetic_order": "none", "formation_energy_with_spin_orbit_eV_per_atom": -1.494, "band_gap_with_spin_orbit_eV": 2.97, "least_direct_gap_with_spin_orbit_eV": 3.26, "dimensions_of_bonding": 3, "is_polar": false, "nearest_neighbours_Å": {"I–O": 1.87, "Li–O": 2.08, "Na–O": 2.28}, "neighbours": {"Na1": "6 O (2 at 2.32, 2 at 2.41 and 2 at 2.44 Å) [NaO₆ octahedron, angles 68 to 98°]", "Na2": "6 O (2 at 2.28, 2 at 2.35 and 2 at 2.47 Å)", "Li": "4 O at 2.08 Å [LiO₄ square, angles 79 to 101°]", "I": "6 O (2 at 1.87 and 4 at 1.91 Å) [IO₆ octahedron]", "O1": "1 I at 1.87 Å and 4 Na (2 at 2.28 and 2 at 2.32 Å)", "O2": "1 I at 1.91 Å, 1 Li at 2.08 Å and 4 Na at 2.35 to 2.47 Å"}, "shortest_distances_of_other_pairs_Å": {"Na–Na": 2.99, "Na–Li": 3.12}, "lowest_mixture_of_other_formulas": [{"formula": "Na5IO6", "space_group": "C2/m", "share_of_atoms": 0.8, "formation_energy_eV_per_atom": -1.462, "structure_is_from": "the Materials Project"}, {"formula": "Li5IO6", "space_group": "P3_112", "share_of_atoms": 0.2, "formation_energy_eV_per_atom": -1.684, "structure_is_from": "the Materials Project"}], "energy_above_that_mixture_meV_per_atom": 5}, "structure": {"cell": {"a": 5.749, "b": 9.649, "c": 5.657, "beta": 116.82}, "sites": [["Na", "4g", 0, 0.3236, 0], ["Na", "4h", 0, 0.1658, 0.5], ["Li", "2a", 0, 0, 0], ["I", "2d", 0, 0.5, 0.5], ["O", "4i", 0.3099, 0, 0.6949], ["O", "8j", 0.2296, 0.3631, 0.7334]], "relaxed_in": "r²SCAN", "before_relaxation": {"source": "a calculated one, made by putting other elements into a structure from the Materials Project or the Crystallography Open Database and relaxing it with the learned potential PET-OMat", "space_group": "C2/m", "cell": {"a": 5.857, "b": 9.791, "c": 5.778, "beta": 117.32}, "sites": [["Na", "4g", 0, 0.3259, 0], ["Na", "4h", 0, 0.1658, 0.5], ["Li", "2a", 0, 0, 0], ["I", "2d", 0, 0.5, 0.5], ["O", "4i", 0.311, 0, 0.6923], ["O", "8j", 0.2301, 0.3636, 0.7343]]}}, "notes_on_the_results": {"notes": ["Through its 6 O, Na1 shares edges with 7 Na, 1 Li and 2 I, and corners with 4 Na (Na–O–Na 152 to 164°), 2 Li and 2 I. Through its 6 O, Na2 shares edges with 7 Na and 3 I, and corners with 4 Na (Na–O–Na 152 to 164°) and 4 Li. Through its 4 O, Li shares edges with 2 Na and 2 I, and corners with 12 Na. Through its 6 O, I shares edges with 10 Na and 2 Li, and corners with 4 Na.", "No moments survive from a start with parallel spins.", "The band gap is indirect, from a point near k = (0.47, 0.06, −0.52) to Γ. The least direct gap lies at Γ. Here k is in the reciprocal axes of the conventional cell."]}, "run_times": {"relaxation_and_ground_state": ["The learned potential PET-MAD, first guess at the structure, which DFT may not use (12 atoms): 22 s on 4 vCPUs (AMD EPYC).", "r²SCAN single point, 3 runs (12 atoms): from 8 s (42 k-points) to 20 s (256 k-points) on 4 vCPUs (Intel Xeon), summing to 44 s.", "r²SCAN relaxation (12 atoms, 4×4×4 k-mesh, 6 steps): 15 s on 4 vCPUs (Intel Xeon).", "r²SCAN single point with band energies (12 atoms, 4×4×4 k-mesh, bands at 146 k-points): 11 s on 16 vCPUs (Intel Xeon).", "r²SCAN single point with band energies (12 atoms, 4×4×4 k-mesh, bands at 31 k-points): 14 s on 4 vCPUs (Intel Xeon).", "r²SCAN+SOC single point with band energies (12 atoms, 42 k-points, bands at 12 k-points): 7 s on 16 vCPUs (AMD EPYC).", "Together these used 11 vCPU-minutes."]}}